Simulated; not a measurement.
{"formula": "CuGaSe2", "space_group": "I-42d", "property": "a U for most anions' p and metals' d shells, and the gap", "method": {"name": "ACBN0, starting from the crystal as relaxed in r²SCAN", "program": "Octopus 16.4; Quantum ESPRESSO 7.5", "run_in": "PBEsol+U by ACBN0", "as_run": ["Octopus calculated a U, less its J, for each shell below, from its own orbitals and occupations by ACBN0, self-consistently in PBEsol, without spin or spin–orbit coupling and with no atom moved."], "by_quantity": ["band gap: PBEsol with ACBN0's U's"], "in_general": "ACBN0 gives most anions' p shells and most metals' filled or filling d shells a U, from their Hartree–Fock energy, self-consistently in PBEsol without spin–orbit coupling. Its orbitals aren't orthogonalised, which can change gaps by 1 eV. A magnet starts from its ground state's order, and its orbitals' states aren't searched. On 67 crystals, four magnetic, our tests missed measured gaps by 0.5 eV on average, and by up to 2.4. Octopus calculates the U's and the bands, and Quantum ESPRESSO checks the gap with the same U's. Our own scripts read the gaps from them."}, "notes": ["Octopus calculated a U, less its J, for each shell below, from its own orbitals and occupations by ACBN0, self-consistently in PBEsol, without spin or spin–orbit coupling and with no atom moved.", "Hubbard U: Cu 3d 5.36, Ga 3d 19.90 and Se 4p 2.60 eV. No other shell gets one. A state counts towards a U by its share on that shell, so the U is smaller, often by half, where the shell's band mixes with another.", "The band edges were sought on the k-mesh, and at the ground state's own edges and nearest valleys."], "structure": {"cell": {"a": 5.608, "c": 11.097}, "sites": [["Cu", "4a", 0, 0, 0], ["Ga", "4b", 0, 0, 0.5], ["Se", "8d", 0.2464, 0.25, 0.125]], "relaxed_in": "r²SCAN", "starting_structure": "a measured one from the Crystallography Open Database"}, "values": {"band_gap_by_ACBN0_in_eV": 0.86, "mean_U_of_the_most_electronegative_anion's_p_shell_by_ACBN0_in_eV": 2.6}, "notes_on_the_results": {"notes": ["Band gap: those U's give 0.86 eV (Quantum ESPRESSO, which checks it, gives 0.88 eV). It is direct. In plain PBEsol, on the same structure, the gap is 0.07 eV."]}, "run_times": {"this_calculation": ["Octopus, PBEsol ACBN0 self-consistent DFT+U ground state with a second run without U (8 atoms, 32 k-points, 40×34×40 real-space grid): 12 min on 16 vCPUs (AMD EPYC)."]}}